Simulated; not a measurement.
{"title": "Diffusion of Cd through Ni₃Si, by Ni vacancies", "series": ["Cd in silicides, on a metal's site", "Guests in Ni₃Si, on the Ni site"], "method": "Plane-wave PAW DFT in our DFT code, in a neutral periodic cell of the ideal crystal, of fixed size, at 0 K, with no zero-point energy or spin–orbit coupling. The learned potential PET-MAD-S 1.6 proposed starting structures, and gives none of the values. r²SCAN relaxed them with quicker settings: a 2×2×2 k-mesh, a smearing of 0.2 eV, coarser grids, larger cores for a host's late metals, and plane waves that fade out around 390 eV. r²SCAN's energies are single points at those structures, on a 7×7×7 mesh (interpolated from a coarser one) with that cutoff at 510 eV and a search for lower electronic and magnetic states, and are extrapolated from a smearing of 0.1 eV to none. PBEsol, RPBE and optB86b-vdW gave single points on the coarse mesh, with spin only where r²SCAN has moments and with those structures stretched to each one's own lattice, and take r²SCAN's correction for the mesh.", "search": "The potential found 11 forms and tried 52 paths between them. r²SCAN then made 11 relaxations, screened the saddles that could matter by single points, and made 3 climbing-image elastic bands, from bent starts. No saddle's vibrations were calculated. The search allows one vacancy, within 4.5 Å of the guest, and at most one host atom on a wrong site, so it leaves out clusters of vacancies. This is diffusion through the perfect lattice, while in a real film grain boundaries are often much faster.", "definitions": "The migration barrier is the highest saddle of the lowest path found on which the guest can travel without end, over the defect's lowest form. The pair has to travel as a whole, so the vacancy must also get round the guest, or leave it and come back. A binding energy is positive where the two attract. The activation energies are the highest saddle over the lone guest on its site, with and without the cost of making the vacancy, and hold at low temperature while few guests are paired. But where a vacancy costs less than the binding energy, most guests on these sites are paired in equilibrium, so the one with equilibrium vacancies counts from the pair, and equals the migration barrier. Clusters aren't allowed for. A guest that prefers another sort of site has to pay that difference too. A removed host atom goes to a reservoir at either of two limits. Each is where the host meets that pure element (face-centred cubic Ni; diamond-cubic Si) or, if that comes first, where the other element's vacancies cost nothing. Each method has its own limits, which are named as in r²SCAN. These are outer bounds, which ignore antisites, the host's other compounds and any that the guest would form. A relaxation volume is by how much the defect would swell a free crystal, and directions are on the conventional cell's three axes.", "known_errors": "Against measurements, the main method's activation energies with equilibrium vacancies, taken at a pure element's chemical potential or midway between the two and not at these records' narrower limits, were 51% off on average (2.25 eV, and at worst 101% too high, for Mo in MoSi₂) for 10 cases in TiC, ZrC, NbC, NiAl, MoSi₂, TiSi₂, CoSi₂ and TiN, and 9 were too high. That misses our mark for the values. The other functionals erred alike. The cell's size and the search's limits explain a part. The rest, which wasn't tested, is probably that real samples are off stoichiometry, and diffuse by clusters of defects or along boundaries. So diffusion in a real film may be many decades faster. The barrier wasn't checked apart from the other terms. In tests, a final mesh 1.6 times as dense moved 9 barriers by 0.01 eV on average (0.4% of their size, and 0.03 eV at most), and 21 vacancies' formation energies by 0.03 eV on average (1.4% of their size, and 0.13 eV at most). Cells of twice the size moved 14 barriers by 0.09 eV on average (3.0% of their size, and 0.39 eV at most), and 12 vacancies' formation energies by 0.07 eV on average (2.3% of their size, and 0.29 eV at most). VASP in our DFT code's place moved 7 barriers by 0.01 eV on average (0.3% of their size, and 0.02 eV at most), and 4 vacancies' formation energies by 0.01 eV on average (0.3% of their size, and 0.02 eV at most). The search can miss a lower path or form. Of 53 routes that a test searched again, twice as hard and with other potentials, 4 ended with a saddle or a resting form over 0.1 eV lower, and 2 with one that much higher, by up to 23% of the barrier. Binding energies are less sure in proportion. The denser mesh moved 7 of them by 0.03 eV on average (9% of their size, and 0.06 eV at most), and the larger cells moved 10 by 0.04 eV (10%, and 0.14 eV at most).", "doubts": ["Some of these results are doubtful; see the notes after them."], "host": {"name": "Ni₃Si", "structure": "Cu₃Au type", "space_group": "Pm-3m (221)", "r²SCAN lattice constants, Å": [3.464, 3.464, 3.464], "r²SCAN bulk modulus, GPa": 240, "supercell": "108 sites, at least 10.39 Å from their images", "formation energy, eV per atom": {"r²SCAN": -0.43, "PBEsol": -0.53, "RPBE": -0.43, "optB86b-vdW": -0.45}, "r²SCAN mean Bader charges, e": {"Ni": -0.16, "Si": 0.47}, "r²SCAN chemical potentials, in eV from the pure elements'": {"Ni-rich": {"Ni": 0.0, "Si": -1.74}, "Si-rich": {"Ni": -0.58, "Si": 0.0}}}, "values": {"migration barrier, eV": {"r²SCAN": 1.32, "PBEsol": 1.27, "RPBE": 1.11, "optB86b-vdW": 1.16}, "vacancy's formation energy, eV": {"against pure Ni": {"r²SCAN": 1.57, "PBEsol": 1.7, "RPBE": 1.43, "optB86b-vdW": 1.56}, "Ni-rich": {"r²SCAN": 1.57, "PBEsol": 1.7, "RPBE": 1.43, "optB86b-vdW": 1.56}, "Si-rich": {"r²SCAN": 0.99, "PBEsol": 1.0, "RPBE": 0.86, "optB86b-vdW": 0.96}}, "activation energy with equilibrium vacancies, eV": {"Ni-rich": {"r²SCAN": 2.4, "PBEsol": 2.52, "RPBE": 2.09, "optB86b-vdW": 2.28}, "Si-rich": {"r²SCAN": 1.82, "PBEsol": 1.81, "RPBE": 1.53, "optB86b-vdW": 1.67}}, "binding energy of the lowest pair, eV": {"r²SCAN": 0.48, "PBEsol": 0.46, "RPBE": 0.45, "optB86b-vdW": 0.44}, "activation energy at a fixed concentration of vacancies, eV": {"r²SCAN": 0.84, "PBEsol": 0.82, "RPBE": 0.66, "optB86b-vdW": 0.72}, "r²SCAN binding energy of a pair 4.24 Å apart, partly with the quicker settings, eV": 0.02, "the path's highest hop that moves the guest": {"in which": "the guest moves 1.88 Å", "its top over the lowest pair, eV": {"r²SCAN": 0.36, "PBEsol": 0.36, "RPBE": 0.25, "optB86b-vdW": 0.29}}, "directions": "That barrier is for travel in all three dimensions.", "agreement": "r²SCAN, PBEsol, RPBE and optB86b-vdW put the migration barrier from 1.11 to 1.32 eV, a spread of 16% of r²SCAN's value."}, "rates": {"about": "Each is log₁₀ of a rate in s⁻¹, as ν exp(−E/kT) with that functional's energy. ν is 4.6 THz, the frequency in a sine-shaped well of the limiting hop's r²SCAN height, length and mass. That leaves out the entropy and the number of equivalent hops, which can add two or more decades, and an error of 0.1 eV is 0.75 decades at 400 °C.", "one pair's passages over the highest saddle": {"100 °C": {"r²SCAN": -5.2, "PBEsol": -4.5, "RPBE": -2.4, "optB86b-vdW": -3.0}, "400 °C": {"r²SCAN": 2.8, "PBEsol": 3.1, "RPBE": 4.3, "optB86b-vdW": 4.0}, "800 °C": {"r²SCAN": 6.5, "PBEsol": 6.7, "RPBE": 7.4, "optB86b-vdW": 7.2}}}, "the lowest form, in r²SCAN": {"form": "The guest is on a site of Ni, 0.29 Å from its centre. Empty site: Ni (2.2 Å from the guest).", "guest's nearest atoms' distances, Å": {"Ni": [2.46, 2.47, 2.52, 2.53, 2.59, 2.59, 2.7, 3.12], "Si": [2.56, 2.56, 2.75, 2.75]}, "guest's Bader charge, e": 0.2, "guest's Bader volume, Å³": 14.2, "guest's moment, μB": 0.0, "relaxation volume, Å³": 6.1, "atoms around the guest (x y z from it, Å)": "Ni 1.82 0.25 1.64; Ni -1.82 0.25 1.64; Ni 0.00 -1.54 -1.99; Ni 0.00 1.97 1.58; Si 1.95 -1.65 -0.21; Si -1.95 -1.65 -0.21; Ni -1.75 0.22 -1.90; Ni 1.75 0.22 -1.90; Ni 0.00 1.96 -1.86; Si 1.82 2.06 -0.16; Si -1.82 2.06 -0.16; Ni 0.00 -3.12 -0.16; Ni 0.00 0.17 3.26; Ni 3.46 0.24 -0.17; Ni -3.46 0.24 -0.17"}, "the highest saddle, in r²SCAN": {"on a hop in which": "an atom of Ni moves 2.27 Å", "that atom's nearest atoms' distances, Å": {"Si": [2.25, 2.26], "Ni": [2.32, 2.33, 2.64, 2.68, 2.78], "Cd": [2.53]}, "guest's nearest atoms' distances, Å": {"Ni": [2.48, 2.48, 2.5, 2.51, 2.53, 2.54, 2.54, 2.56], "Si": [2.65, 2.65, 2.67, 2.67]}, "guest's Bader charge, e": 0.18, "guest's Bader volume, Å³": 13.3, "guest's moment, μB": 0.0, "relaxation volume, Å³": 8.1, "atoms around the guest (x y z from it, Å)": "Ni 1.77 -0.02 1.74; Ni -1.77 -0.02 1.74; Ni 0.00 -1.76 -1.77; Ni 0.00 1.80 1.75; Ni -0.01 -2.40 0.79; Ni 1.77 0.04 -1.83; Ni -1.77 0.04 -1.83; Ni 0.00 1.80 -1.82; Si 1.84 1.90 -0.06; Si -1.84 1.90 -0.06; Si 1.98 -1.79 -0.09; Si -1.99 -1.78 -0.09; Ni 0.00 -0.03 3.39; Ni 3.45 0.05 -0.06; Ni -3.45 0.05 -0.06; Ni 0.00 3.48 -0.04"}, "path": {"about": "Energies here are r²SCAN's with the quicker settings, over form A, which is the lowest with the final ones. These hops can be repeated without end, and each round advances the guest by 2.45 Å along [0 1 -1] on average.", "forms": {"A": {"energy, eV": 0.0, "form": "The guest is on a site of Ni, 0.29 Å from its centre. Empty site: Ni (2.2 Å from the guest)."}, "B": {"energy, eV": 0.55, "form": "The guest is on a site of Ni, 0.03 Å from its centre. Empty site: Ni (3.5 Å from the guest)."}, "C": {"energy, eV": 0.49, "form": "The guest is on a site of Ni, 0.04 Å from its centre. Empty site: Ni (3.4 Å from the guest)."}}, "hops": [{"from": "A", "to": "B", "in which": "an atom of Ni moves 2.27 Å", "top, eV": 1.33}, {"from": "B", "to": "A", "in which": "an atom of Ni moves 2.27 Å", "top, eV": 1.33}, {"from": "A", "to": "C", "in which": "an atom of Ni moves 2.31 Å", "top, eV": 1.28}, {"from": "C", "to": "A", "in which": "an atom of Ni moves 2.31 Å", "top, eV": 1.28}, {"from": "A", "to": "A", "in which": "the guest moves 1.88 Å", "top, eV": 0.38}]}, "notes_on_the_results": {"doubts": ["A host atom's hop limits the path, and atoms can take wrong sites well under its top. Cycles with two host atoms on wrong sites weren't tried, so the barrier is an upper bound."]}, "run_times": ["r²SCAN relaxation of the perfect supercell, in our DFT code (108 atoms): 38 s on 16 vCPUs (AMD EPYC).", "r²SCAN single points at the full cutoff, on the fine mesh with a search for lower electronic states, and on the coarse mesh, in our DFT code, 7 runs (107 to 108 atoms): 45 to 80 s each on one H100.", "single points in PBEsol, RPBE, optB86b-vdW, in our DFT code, 4 runs (107 to 108 atoms): 11 to 28 s each on one H100.", "relaxations of a reference crystal or molecule in each functional, in our DFT code, 8 runs (1 to 8 atoms): 6 to 20 s each on 8 vCPUs (AMD EPYC).", "a search for forms and paths with the learned potential PET-MAD-S 1.6, which only proposes structures (107 atoms): 652 s on 8 vCPUs (AMD EPYC).", "a stretch of the search for the lowest path, which is many r²SCAN relaxations and elastic bands, in our DFT code (107 atoms): 66 s on one H100.", "a search for single sites' forms with the learned potential PET-MAD-S 1.6, which only proposes structures, 2 runs (107 to 108 atoms): 91 to 270 s each on 4 vCPUs (Intel Xeon).", "r²SCAN relaxations of one site, in our DFT code, 2 runs (107 to 108 atoms): 77 to 102 s each on 8 vCPUs (AMD EPYC, AMD EPYC 9755)."]}